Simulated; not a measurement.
{"formula": "LaAlIrO6", "space_group": "P-31c", "property": "magnetic ordering temperature, exchange couplings and magnons", "method": {"name": "r²SCAN linear response, with a classical Monte Carlo", "program": "The DFT code and UppASD 6.0.2", "known_error": "On insulators it came within a fifth of the measured ordering temperature for 10 of 16 in our first test, but within a quarter for only 3 of 11 in a second, where it gave 0.5 to 5 times the measured one."}, "notes": ["These values belong to the calculated collinear order, which may well not be the real one, and another order would have others.", "The spins are turned slightly, with all the electrons free to relax, and the energy is mapped on E = −Σ J e·e over pairs of unit vectors, so a positive J favours parallel spins.", "The response is on a k-mesh of 64 points, with 372 empty bands and a smearing of 0.05 eV.", "The model leaves out anisotropy, which can hold a collinear order against a small gain.", "The Curie–Weiss temperature is much rougher than an ordering temperature, and can have the wrong sign where couplings compete.", "A coupling's neighbours are the number of such pairs that an atom of its first site has, on average.", "With the same couplings, quantum spins S would have mean-field and Curie–Weiss temperatures (S + 1)/S times as large as these classical ones.", "The values leave out spin–orbit coupling.", "The remaining notes are on the crystal's structure and ground state.", "The magnetic orders were compared without spin–orbit coupling, which is strong on Ir, and can change which is lowest.", "r²SCAN can choose the wrong magnetic order, or give one to a crystal that really has none."], "caution": "Some of these results are doubtful; see the notes after them.", "structure": {"cell": {"a": 5.056, "c": 10.434}, "sites": [["La", "2b", 0, 0, 0], ["Al", "2c", "1/3", "2/3", 0.25], ["Ir", "2d", "2/3", "1/3", 0.25], ["O", "12i", 0.0035, 0.3739, 0.1488]], "relaxed_in": "r²SCAN", "starting_structure": "a calculated one from the Alexandria database"}, "values": {"neel_temperature_K": null, "mean_field_temperature_K": null, "curie_weiss_temperature_K": -213, "model_keeps_the_order": false, "magnon_bandwidth_meV": null, "mean_spins_with_what_they_induce_μB": {"Ir": 2.85}, "chief_couplings": [{"pair": "Ir–Ir", "distance_Å": 5.06, "neighbours": 6, "spins": "67% opposed", "J_meV": -7.7}, {"pair": "Ir–Ir", "distance_Å": 5.98, "neighbours": 6, "spins": "33% opposed", "J_meV": -0.7}, {"pair": "Ir–Ir", "distance_Å": 7.83, "neighbours": 6, "spins": "opposed", "J_meV": -0.9}]}, "ground_state": {"method": "r²SCAN", "program": "dft", "energy_above_hull_meV_per_atom": 16, "magnetic_order": "antiferromagnetic", "kind_of_order_is_decided_in_this_method": false}, "notes_on_the_results": {"notes": ["In this calculation it is an insulator. The moment on O (0.18 μB) counts as induced, and not as a spin.", "All of one atom's couplings add up to: Ir +15.9 meV. In such a sum each counts as positive where it favours this order. The model fades them out between 7 and 14 Å, and each sum is of the faded ones, though the chief couplings are given whole. Pairs that the crystal's symmetry relates have different couplings in this order, which no Heisenberg model on a rigid lattice would give. The couplings are therefore averaged, and then add up to: Ir +19.9 meV. In the model, parallel spins lie 38 meV per spin above this order, with the structure held.", "Cooled in UppASD, the model ends in a spiral or canted state, 1.3 meV per spin below this order. That gain is 11.7% of the cooled state's energy. In that state the Ir–Ir pairs at 5.06 Å that are parallel in this order have a mean cosine of −0.31, and the Ir–Ir pairs at 5.06 Å that are opposed in this order have a mean cosine of −0.59. That is for the averaged couplings. With those that were calculated, a small turn lowers this order's energy markedly, so a canted state or another order may lie lower.", "In a classical Monte Carlo (UppASD) the cooled state orders at 26 K, against 87 K in mean field. Since that state isn't the collinear order that was calculated, neither of its temperatures is given as a value. Couplings from small turns may not hold so far from the calculated order, so they suggest only that turning some spins would lower it. In one direction its order has next to no stiffness, since its layers or chains are hardly coupled or since couplings cancel, and a lone layer or chain of such spins never quite orders. So the Monte Carlo's figure is only an estimate: the temperature at which the order spreads across the finite sample that was simulated, or across one of its layers. Whether and where the real crystal orders would depend on its anisotropy and on quantum fluctuations, which are left out.", "The remaining notes are on the crystal's structure and ground state.", "The magnetic order is undecided, since the states that were compared may fill their orbitals differently.", "Without a U, the gap in r²SCAN of a compound with moments on an open d shell can be several times too narrow."]}, "run_times": {"this_property": ["r²SCAN single point (36 atoms, 45 k-points, spin-polarised, light settings): 12 s on 16 vCPUs (AMD EPYC).", "r²SCAN single point with exchange couplings (36 atoms, 64 k-points, spin-polarised): 16 min on 16 vCPUs (AMD EPYC).", "UppASD, classical Heisenberg Monte Carlo temperature scan with the model's ground state (4 spins and 220 couplings per cell, supercells of some thousands of spins): 71 s on 16 vCPUs (Intel Xeon).", "Together these used 4.5 vCPU-hours."]}}